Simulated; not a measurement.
{"formula": "CsY(SeO3)2", "space_group": "Pa-3", "property": "elastic stiffness", "method": {"name": "r²SCAN, from the stresses under strains of about 1% with the atoms relaxed, at 0 K", "program": "dft", "known_error": "In our tests of r²SCAN on semiconductors and insulators without moments, the bulk modulus was typically 6% from the measured one (167 crystals), and the shear modulus 4%, mostly too high (57)."}, "notes": ["The constants are the independent ones, in Voigt's notation.", "The first three moduli are a polycrystal's, as Hill's means of Reuss's and Voigt's bounds, and they give the sound speeds and the Debye temperature. The hydrostatic bulk modulus is a single crystal's, in the limit of zero pressure. The minimum conductivity is Cahill's estimate of what vibrations alone would carry in the same solid fully disordered, at high temperature, and isn't the crystal's.", "An elastically stable crystal can still have unstable vibrations.", "The remaining notes are on the crystal's structure and ground state.", "The gap in r²SCAN is typically 20 to 30% too narrow, by our tests."], "values": {"bulk_modulus_GPa": 37.1, "shear_modulus_GPa": 29.0, "young_modulus_GPa": 69.0, "poisson_ratio": 0.19, "elastically_stable": true, "elastic_constants_GPa": {"C11": 70.1, "C12": 20.6, "C44": 32.2}, "density_g_per_cm3": 4.55, "hydrostatic_bulk_modulus_GPa": 37.1, "bulk_modulus_bounds_GPa": [37.1, 37.1], "shear_modulus_bounds_GPa": [28.8, 29.2], "universal_anisotropy_index": 0.08, "bulk_over_shear_modulus": 1.28, "young_moduli_along_x_y_z_GPa": [60.7, 60.7, 60.7], "linear_compressibilities_along_x_y_z_per_TPa": [8.98, 8.98, 8.98], "longitudinal_sound_speed_km_per_s": 4.08, "transverse_sound_speed_km_per_s": 2.52, "mean_sound_speed_km_per_s": 2.78, "debye_temperature_K": 320, "minimum_lattice_thermal_conductivity_W_per_m_K": 0.76}, "structure": {"cell": {"a": 8.857}, "sites": [["Cs", "4a", 0, 0, 0], ["Y", "4b", 0.5, 0.5, 0.5], ["Se", "8c", 0.2379, 0.2379, 0.2379], ["O", "24d", 0.0821, 0.1796, 0.6614]], "relaxed_in": "r²SCAN", "starting_structure": "a measured one from the Crystallography Open Database"}, "ground_state": {"method": "r²SCAN", "program": "dft", "energy_above_hull_meV_per_atom": 0, "magnetic_order": "none"}, "run_times": {"this_property": ["r²SCAN relaxation in a fixed cell for the elastic constants, 3 runs (40 atoms, 32 k-points): from 38 s (2 steps) to 3.2 min (5 steps) on 4 vCPUs (Intel Xeon), summing to 6.1 min."]}}